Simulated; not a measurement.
{"formula": "YPtAs", "space_group": "P6_3/mmc", "property": "surface energy and work function", "of": {"face": "(1 0 -1 4)", "termination": "PtAs, with PtAs at 0.19 Å and 4 Y at 0.54 Å beneath it as cut"}, "method": {"name": "r²SCAN on a slab", "program": "dft", "known_error": "In our r²SCAN tests, work functions were 0.2 eV too low on average and up to 0.7 (37 faces of 16 crystals), and five elements' mean surface energies within 21% of measurement; compounds' are untested."}, "notes": ["The surface stress is rough: in our test on one face of a metal, it went from 0.8 to 1.9 N/m with the mesh and the thickness.", "The cut breaks 13.2 Y–As (3.05 to 3.20 Å), 13.2 Y–Pt (3.04 to 3.22 Å) and 4.4 Pt–As (2.48 Å) bonds per nm², for the two new faces together.", "The slab is bare and stoichiometric. A learned potential (PET-OMat) chose its cut and starting positions, from which r²SCAN relaxed it, with its middle held. A reconstruction may have been missed, and no other thickness was tried.", "The values leave out spin–orbit coupling."], "values": {"surface_energy_J_per_m2": 1.1, "work_function_eV": 3.87, "tensile_surface_stress_averaged_over_directions_N_per_m": 0.8, "outer_atoms_move_out_from_slab_middle_A": {"As": -0.04, "Pt": -0.49}}, "structure": {"cell": {"a": 4.268, "c": 15.354}, "sites": [["Y", "2a", 0, 0, 0], ["Y", "2b", 0, 0, 0.25], ["Pt", "4f", "1/3", "2/3", 0.1346], ["As", "4f", "1/3", "2/3", 0.6172]], "relaxed_in": "r²SCAN", "starting_structure": "a calculated one from the Materials Project", "slab": {"atoms": 48, "thickness_A": 10.7, "surface_cell": {"a": 4.27, "b": 21.32, "gamma": 90.0}}}, "ground_state": {"method": "r²SCAN", "program": "dft", "energy_above_hull_meV_per_atom": 0, "magnetic_order": "none"}, "run_times": {"this_property": ["The learned potential PET-OMat, first guess at the structure, which DFT may not use (12 atoms): 14 s on 4 vCPUs (Intel Xeon).", "The learned potential PET-OMat, screening and relaxations of candidate slabs, 3 runs (at most 112 atoms): from 31 s (1 face) to 5.8 min (14 faces) on 16 vCPUs, summing to 7.4 min.", "r²SCAN relaxation in a fixed cell, 4 runs (cell with vacuum): from 39 s (24 atoms, 45 k-points, 6 steps) to 76 s (48 atoms, 18 k-points, 5 steps) on 16 vCPUs (AMD EPYC), summing to 3.8 min.", "r²SCAN single point, 7 runs: from 37 s (12 atoms, 936 k-points) to 90 s (12 atoms, 975 k-points) on 16 vCPUs (AMD EPYC), summing to 6.4 min.", "Together these used 4.7 vCPU-hours.", "These runs were for 4 cuts of its faces together."]}}